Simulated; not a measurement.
{"formula": "SiP2O7", "space_group": "Pa-3", "property": "relaxed structure and ground state", "method": {"name": "vdW-DF2", "program": "VASP 6.6.1", "in_general": "The crystal is relaxed with density functional theory in VASP, a plane-wave PAW code, using vdW-DF2, a nonlocal van der Waals functional, with spin. DFT starts from a learned potential's guess (PET-MAD or PET-OMat) where that lies near the starting structure, and from the starting structure too where the guess goes far. A few collinear magnetic orders are tried wherever a moment survives, and the relaxation keeps the starting symmetry unless such an order lowers it. All this is at 0 K, for perfectly ordered crystals, without zero-point energy, spin–orbit coupling or a Hubbard U. VASP gives the energies, forces and stresses, and our own optimiser moves the atoms and the cell, with the stress corrected for the finite cutoff.", "caveats": ["This is the small average cell, with straight P–O–P links. The real cubic crystal has a cell 27 times as large, in which most are bent."]}, "structure": {"cell": {"a": 7.761}, "sites": [["Si", "4a", 0, 0, 0], ["P", "8c", 0.3795, 0.3795, 0.3795], ["O", "4b", 0.5, 0.5, 0.5], ["O", "24d", 0.0615, 0.6929, 0.3921]], "relaxed_in": "vdW-DF2", "starting_structure": "a calculated one from the Materials Project", "before_relaxation": {"space_group": "Pa-3", "cell": {"a": 7.734}, "sites": [["Si", "4a", 0, 0, 0], ["P", "8c", 0.381, 0.381, 0.381], ["O", "4b", 0.5, 0.5, 0.5], ["O", "24d", 0.0609, 0.6952, 0.3988]]}}, "values": {"volume_Å3_per_atom": 11.69, "density_g_per_cm3": 2.87, "formation_energy_eV_per_atom": -2.243, "band_gap_eV": 5.16, "least_direct_gap_eV": 5.16, "magnetic_order": "none"}, "notes_on_the_results": {"notes": ["Relaxed SiP₂O₇: space group Pa-3, 40 atoms in the primitive cell, 11.69 Å³ per atom, 2.87 g/cm³", "Neighbours: Si has 6 O at 1.78 Å [SiO₆ octahedron]. P has 4 O (3 at 1.52 and 1 at 1.62 Å). O1 has 2 P at 1.62 Å (180° apart). O2 has 1 P at 1.52 Å and 1 Si at 1.78 Å (P–O–Si 156°).", "Formation energy: −2.243 eV per atom, from Si (space group Fd-3m), black P (space group Cmce; measured enthalpies start from red P or else from white P, which lies higher) and O₂ molecules.", "Magnetism: no moments survive from a start with parallel spins.", "Band gap (vdW-DF2): 5.16 eV, direct, at Γ."]}, "run_times": {"this_calculation": ["The learned potential PET-MAD, first guess at the structure, which DFT may not use (40 atoms): 16 s on 4 vCPUs (AMD EPYC).", "VASP, vdW-DF2 single point, 2 runs (40 atoms): 1.9 min (54 k-points) and 2.3 min (3×3×3 k-mesh, spin-polarised, light settings) on 32 vCPUs.", "The learned potential PET-OMat, finite-difference Hessian to precondition DFT's relaxation (40 atoms): 12 s on 4 vCPUs (AMD EPYC).", "VASP, vdW-DF2 relaxation (40 atoms, 3×3×3 k-mesh, 4 steps): 3.2 min on 32 vCPUs (Intel Xeon).", "VASP, vdW-DF2 single point with band energies (40 atoms, 3×3×3 k-mesh, bands at 24 k-points): 2.5 min on 32 vCPUs (Intel Xeon).", "Together these used 5.3 vCPU-hours."]}}